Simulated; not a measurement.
{"series": "A metal's adatom takes a ligand from the terrace and desorbs (the element that it takes: Cl; the atoms of that element that it already has: 0; its other ligands, which are O atoms: 2; the atoms of that element on the cell's terrace: 4)", "what_changes": "the metal and its face", "about": "These values are gathered from the members' own records, and the series may have further members that aren't given here. A pair of members is compared in the methods that have both. The methods disagree on it if two put it in opposite orders, each by more than any stated margin, and it's otherwise too close to tell if one is within that margin. Signs are counted likewise. A percentage is null where the mean size is within the margin. Agreement between methods doesn't show that they're right.", "quantities": [{"quantity": "the barrier to the ligand's uptake, from the lowest earlier minimum, in eV", "methods_and_checks": ["Plane-wave PAW DFT on slabs in the DFT code, with no zero-point terms. A learned potential proposed the structures, r²SCAN+rVV10 converged them, and any other method is a single point on those. This sort of step hasn't been checked against measurements. In a related check of 14 measured bonds of H, O, Cl and I atoms to metals, r²SCAN+rVV10 overbound by a mean 12% (28% in the four with a halogen), where RPBE erred by 5%. RPBE has no dispersion term, so can put a state that dispersion binds, as it does a large adsorbed molecule, far too high. The methods' agreement is therefore also counted without it. Each member's path starts from just one arrangement. So a difference of several tenths of an eV, or as much as a barrier itself, may only reflect the side from which the ligand comes, or a missed path."], "members": [{"member": "Mo on Mo(110)", "note": "Its own record lists a doubt. One of its adsorbed product's ligands still sits in a hollow of the terrace. The barrier counts from before a move of 1.5 Å to the path's start, whose own saddle wasn't located. Its path ends 0.27 eV above the lowest adsorbed product found. ", "r²SCAN+rVV10": 0.6, "rev-vdW-DF2": 0.58, "RPBE": 0.32}, {"member": "Ru on Ru(0001)", "note": "Its own record lists a doubt. The barrier counts from before a move of 1.0 Å to the path's start, whose own saddle wasn't located. ", "r²SCAN+rVV10": 0.66, "rev-vdW-DF2": 0.64, "RPBE": 0.43}, {"member": "Ru on Ru(10-10)", "note": "Its own record lists a doubt.", "r²SCAN+rVV10": 0.32, "rev-vdW-DF2": 0.27, "RPBE": 0.07}, {"member": "W on W(110)", "note": "Its own record lists a doubt. The barrier counts from before a move of 2.3 Å to the path's start, whose own saddle wasn't located. ", "r²SCAN+rVV10": 0.96, "rev-vdW-DF2": 0.89, "RPBE": 0.97}], "agreement": {"margin": 0.03, "all methods but RPBE": {"on_each_member's_sign": {"agree": 4, "disagree": 0}, "on_each_pair's_order": {"agree": 6, "disagree": 0}}, "all methods": {"on_each_member's_sign": {"agree": 4, "disagree": 0}, "on_each_pair's_order": {"agree": 6, "disagree": 0}}, "rev-vdW-DF2 against r²SCAN+rVV10": {"on_each_member's_sign": {"agree": 4, "disagree": 0}, "on_each_pair's_order": {"agree": 6, "disagree": 0}, "mean_difference": -0.04, "mean_absolute_difference_as_percent_of_the_mean_size": 6.3, "mean_absolute_difference_in_changes_between_members_as_percent_of_their_mean_size": 9.1}, "RPBE against r²SCAN+rVV10": {"on_each_member's_sign": {"agree": 4, "disagree": 0}, "on_each_pair's_order": {"agree": 6, "disagree": 0}, "mean_difference": -0.188, "mean_absolute_difference_as_percent_of_the_mean_size": 30.3, "mean_absolute_difference_in_changes_between_members_as_percent_of_their_mean_size": 44.9}}}, {"quantity": "the reaction energy of the ligand's uptake, to the lowest adsorbed product found, in eV", "methods_and_checks": ["Plane-wave PAW DFT on slabs in the DFT code, with no zero-point terms. A learned potential proposed the structures, r²SCAN+rVV10 converged them, and any other method is a single point on those. This sort of step hasn't been checked against measurements. In a related check of 14 measured bonds of H, O, Cl and I atoms to metals, r²SCAN+rVV10 overbound by a mean 12% (28% in the four with a halogen), where RPBE erred by 5%. RPBE has no dispersion term, so can put a state that dispersion binds, as it does a large adsorbed molecule, far too high. The methods' agreement is therefore also counted without it."], "members": [{"member": "Mo on Mo(110)", "note": "Its own record lists a doubt. One of its adsorbed product's ligands still sits in a hollow of the terrace.", "r²SCAN+rVV10": 0.17, "rev-vdW-DF2": 0.16, "RPBE": 0.02}, {"member": "Ru on Ru(0001)", "note": "Its own record lists a doubt.", "r²SCAN+rVV10": 0.46, "rev-vdW-DF2": 0.43, "RPBE": 0.19}, {"member": "Ru on Ru(10-10)", "note": "Its own record lists a doubt.", "r²SCAN+rVV10": 0.27, "rev-vdW-DF2": 0.21, "RPBE": -0.02}, {"member": "W on W(110)", "note": "Its own record lists a doubt.", "r²SCAN+rVV10": 0.42, "rev-vdW-DF2": 0.39, "RPBE": 0.06}], "agreement": {"margin": 0.03, "all methods but RPBE": {"on_each_member's_sign": {"agree": 4, "disagree": 0}, "on_each_pair's_order": {"agree": 6, "disagree": 0}}, "all methods": {"on_each_member's_sign": {"agree": 2, "disagree": 0, "too_close_to_tell": 2}, "on_each_pair's_order": {"agree": 5, "disagree": 1}}, "rev-vdW-DF2 against r²SCAN+rVV10": {"on_each_member's_sign": {"agree": 4, "disagree": 0}, "on_each_pair's_order": {"agree": 6, "disagree": 0}, "mean_difference": -0.0325, "mean_absolute_difference_as_percent_of_the_mean_size": 9.8, "mean_absolute_difference_in_changes_between_members_as_percent_of_their_mean_size": 14.7}, "RPBE against r²SCAN+rVV10": {"on_each_member's_sign": {"agree": 2, "disagree": 0, "too_close_to_tell": 2}, "on_each_pair's_order": {"agree": 5, "disagree": 1}, "mean_difference": -0.268, "mean_absolute_difference_as_percent_of_the_mean_size": 81.1, "mean_absolute_difference_in_changes_between_members_as_percent_of_their_mean_size": 63.7}}}, {"quantity": "the desorption energy of the lowest adsorbed product found, in eV", "methods_and_checks": ["Plane-wave PAW DFT on slabs in the DFT code, with no zero-point terms. A learned potential proposed the structures, r²SCAN+rVV10 converged them, and any other method is a single point on those. This sort of step hasn't been checked against measurements. In a related check of 14 measured bonds of H, O, Cl and I atoms to metals, r²SCAN+rVV10 overbound by a mean 12% (28% in the four with a halogen), where RPBE erred by 5%. RPBE has no dispersion term, so can put a state that dispersion binds, as it does a large adsorbed molecule, far too high. The methods' agreement is therefore also counted without it."], "members": [{"member": "Mo on Mo(110)", "note": "Its own record lists a doubt. One of its adsorbed product's ligands still sits in a hollow of the terrace.", "r²SCAN+rVV10": 6.06, "rev-vdW-DF2": 5.55, "RPBE": 3.67}, {"member": "Ru on Ru(0001)", "note": "Its own record lists a doubt.", "r²SCAN+rVV10": 4.9, "rev-vdW-DF2": 4.47, "RPBE": 2.85}, {"member": "Ru on Ru(10-10)", "note": "Its own record lists a doubt.", "r²SCAN+rVV10": 6.24, "rev-vdW-DF2": 5.75, "RPBE": 3.7}, {"member": "W on W(110)", "note": "Its own record lists a doubt.", "r²SCAN+rVV10": 5.78, "rev-vdW-DF2": 5.38, "RPBE": 4.02}], "agreement": {"margin": 0.03, "all methods but RPBE": {"on_each_member's_sign": {"agree": 4, "disagree": 0}, "on_each_pair's_order": {"agree": 6, "disagree": 0}}, "all methods": {"on_each_member's_sign": {"agree": 4, "disagree": 0}, "on_each_pair's_order": {"agree": 3, "disagree": 2, "too_close_to_tell": 1}}, "rev-vdW-DF2 against r²SCAN+rVV10": {"on_each_member's_sign": {"agree": 4, "disagree": 0}, "on_each_pair's_order": {"agree": 6, "disagree": 0}, "mean_difference": -0.458, "mean_absolute_difference_as_percent_of_the_mean_size": 8.0, "mean_absolute_difference_in_changes_between_members_as_percent_of_their_mean_size": 9.1}, "RPBE against r²SCAN+rVV10": {"on_each_member's_sign": {"agree": 4, "disagree": 0}, "on_each_pair's_order": {"agree": 3, "disagree": 2, "too_close_to_tell": 1}, "mean_difference": -2.19, "mean_absolute_difference_as_percent_of_the_mean_size": 38.0, "mean_absolute_difference_in_changes_between_members_as_percent_of_their_mean_size": 62.3}}}, {"quantity": "the reaction energy, to the product in the gas, in eV", "methods_and_checks": ["Plane-wave PAW DFT on slabs in the DFT code, with no zero-point terms. A learned potential proposed the structures, r²SCAN+rVV10 converged them, and any other method is a single point on those. This sort of step hasn't been checked against measurements. In a related check of 14 measured bonds of H, O, Cl and I atoms to metals, r²SCAN+rVV10 overbound by a mean 12% (28% in the four with a halogen), where RPBE erred by 5%. RPBE has no dispersion term, so can put a state that dispersion binds, as it does a large adsorbed molecule, far too high. The methods' agreement is therefore also counted without it."], "members": [{"member": "Mo on Mo(110)", "note": "Its own record lists a doubt. One of its adsorbed product's ligands still sits in a hollow of the terrace.", "r²SCAN+rVV10": 6.22, "rev-vdW-DF2": 5.71, "RPBE": 3.69}, {"member": "Ru on Ru(0001)", "note": "Its own record lists a doubt.", "r²SCAN+rVV10": 5.36, "rev-vdW-DF2": 4.89, "RPBE": 3.04}, {"member": "Ru on Ru(10-10)", "note": "Its own record lists a doubt.", "r²SCAN+rVV10": 6.51, "rev-vdW-DF2": 5.96, "RPBE": 3.68}, {"member": "W on W(110)", "note": "Its own record lists a doubt.", "r²SCAN+rVV10": 6.2, "rev-vdW-DF2": 5.77, "RPBE": 4.08}], "agreement": {"margin": 0.03, "all methods but RPBE": {"on_each_member's_sign": {"agree": 4, "disagree": 0}, "on_each_pair's_order": {"agree": 5, "disagree": 0, "too_close_to_tell": 1}}, "all methods": {"on_each_member's_sign": {"agree": 4, "disagree": 0}, "on_each_pair's_order": {"agree": 3, "disagree": 1, "too_close_to_tell": 2}}, "rev-vdW-DF2 against r²SCAN+rVV10": {"on_each_member's_sign": {"agree": 4, "disagree": 0}, "on_each_pair's_order": {"agree": 5, "disagree": 0, "too_close_to_tell": 1}, "mean_difference": -0.49, "mean_absolute_difference_as_percent_of_the_mean_size": 8.1, "mean_absolute_difference_in_changes_between_members_as_percent_of_their_mean_size": 11.5}, "RPBE against r²SCAN+rVV10": {"on_each_member's_sign": {"agree": 4, "disagree": 0}, "on_each_pair's_order": {"agree": 3, "disagree": 1, "too_close_to_tell": 2}, "mean_difference": -2.45, "mean_absolute_difference_as_percent_of_the_mean_size": 40.3, "mean_absolute_difference_in_changes_between_members_as_percent_of_their_mean_size": 67.4}}}]}